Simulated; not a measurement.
{"formula": "Sc4MgC2Se", "space_group": "P-6m2", "property": "Bader charges", "method": {"name": "r²SCAN, with Bader's analysis of the density", "program": "our DFT code", "known_error": "In our tests on over 100 crystals, our DFT code's and VASP's mean charges of an element differed by 0.01 e in the median, and by about 0.3 e at most, in perchlorates, where our DFT code's match a calculation with all the electrons."}, "notes": ["Sites are numbered by element in the order of the structure's list, and are given only where an element's atoms differ by 0.05 e or more.", "A Bader charge is not an oxidation state: in a salt it's usually smaller, and in an alloy it also counts how the atoms share the space.", "Our own script averages the atoms' charges, and gives any maximum of the density on a bond between two like atoms of a non-metal or metalloid to those atoms.", "Electrons between the atoms, as in an electride, count as an atom's unless the density has a maximum there.", "The remaining notes are on the crystal's structure and ground state.", "r²SCAN can give a metal moments that are too large, or that the real one lacks, and can choose the wrong order."], "values": {"mean_charges_e": {"Sc": 1.63, "Mg": -0.66, "C": -2.27, "Se": -1.32}, "charges_of_unlike_sites_e": {"Sc1": 1.73, "Sc2": 1.54}, "mean_basin_volumes_Å3": {"Sc": 11.6, "Mg": 34.9, "C": 19.1, "Se": 25.4}}, "structure": {"cell": {"a": 3.429, "c": 14.22}, "sites": [["Sc", "2g", 0, 0, 0.3682], ["Sc", "2h", "1/3", "2/3", 0.1986], ["Mg", "1a", 0, 0, 0], ["C", "2i", "2/3", "1/3", 0.2804], ["Se", "1d", "1/3", "2/3", 0.5]], "relaxed_in": "r²SCAN", "starting_structure": "a calculated one from the Open Quantum Materials Database"}, "ground_state": {"method": "r²SCAN", "program": "our DFT code", "energy_above_hull_meV_per_atom": 31, "magnetic_order": "ferromagnetic", "kind_of_order_is_decided_in_this_method": false}, "run_times": {"this_property": ["Our DFT code, r²SCAN single point with Bader charges (8 atoms, 784 k-points, spin-polarised): 48 s on 4 vCPUs (AMD EPYC)."]}}